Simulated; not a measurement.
{"formula": "Ca5In2P6", "space_group": "Pbam", "property": "band gap", "method": {"name": "HSE06, without phonons or spin–orbit coupling, but for the values that name the coupling", "program": "dft", "known_error": "In our tests on 150 semiconductors to which it gave 1 to 4 eV, HSE06 missed the measured gap by 0.3 eV on average, and was up to about 1 eV too narrow in ionic ones."}, "notes": ["HSE06's band edges were sought on its k-mesh, at points where the ground state's bands lie at or near their edges, and where its own levels pointed to a narrower gap. So a place that symmetry doesn't fix is usually taken from those bands, and is only rough.", "Coordinates of k are in the reciprocal axes of the conventional cell."], "structure": {"cell": {"a": 11.22, "b": 13.04, "c": 4.158}, "sites": [["Ca", "2a", 0, 0, 0], ["Ca", "4g", 0.0883, 0.2528, 0], ["Ca", "4g", 0.1809, 0.5101, 0], ["In", "4h", 0.1667, 0.7154, 0.5], ["P", "4g", 0.1602, 0.826, 0], ["P", "4h", 0.0248, 0.4159, 0.5], ["P", "4h", 0.1518, 0.0991, 0.5]], "relaxed_in": "r²SCAN", "starting_structure": "a calculated one from the Alexandria database"}, "values": {"band_gap_eV": 1.18, "gap_type": "direct", "valence_top_at": "near k = (0, 0.44, 0)", "conduction_bottom_at": "near k = (0, 0.44, 0)", "least_direct_gap_eV": 1.18, "band_gap_with_spin_orbit_eV": 1.18}, "ground_state": {"method": "r²SCAN", "program": "dft", "energy_above_hull_meV_per_atom": 6, "band_gap_eV": 0.79, "magnetic_order": "none"}, "notes_on_the_results": {"notes": ["Spin–orbit coupling doesn't change the gap in r²SCAN on this structure, and so is taken not to change HSE06's."]}, "run_times": {"this_property": ["HSE06 single point with band energies (26 atoms, 24 k-points, bands at 4 k-points): 42 s on 32 vCPUs (AMD EPYC).", "r²SCAN+SOC single point with band energies (26 atoms, 32 k-points, with a search for the band edges over many further k-points): 33 s on 16 vCPUs (AMD EPYC).", "Together these used 31 vCPU-minutes.", "Of these, the runs added for a study of the band edges with spin–orbit coupling (methods run: r²SCAN+SOC) used 8.8 vCPU-minutes.", "A calculation may also rest on runs that weren't added for it."]}}